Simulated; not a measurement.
{"formula": "CsBaSiO3(OH)", "space_group": "P2_1", "property": "spin–orbit splittings at the band edges", "method": {"name": "r²SCAN with spin–orbit coupling", "program": "dft", "known_error": "In our tests on 11 semiconductors with no atom heavier than tellurium, r²SCAN's split-off energies were typically 5% under the measured ones (in Carrier and Wei, arXiv:cond-mat/0403409), while its gaps are usually too narrow, and its spin splittings have had only one test against measurement (Sakano et al., arXiv:1205.3005)."}, "notes": ["The bands, and so the gap, were made self-consistent with spin–orbit coupling, with no atom moved.", "Coordinates of k are in the reciprocal axes of the conventional cell.", "The remaining notes are on the crystal's structure and ground state.", "The gap in r²SCAN is typically 20 to 30% too narrow, by our tests."], "structure": {"cell": {"a": 5.817, "b": 8.637, "c": 6.394, "beta": 116.59}, "sites": [["Cs", "2a", 0.1465, 0, 0.3804], ["Ba", "2a", 0.4846, 0.2539, 0.915], ["H", "2a", 0.0011, 0.6608, 0.0955], ["Si", "2a", 0.1695, 0.4238, 0.2413], ["O", "2a", 0.0204, 0.0823, 0.7979], ["O", "2a", 0.0212, 0.7891, 0.9248], ["O", "2a", 0.2966, 0.3778, 0.5155], ["O", "2a", 0.3788, 0.4717, 0.1488]], "relaxed_in": "r²SCAN", "starting_structure": "a calculated one from the Alexandria database"}, "values": {"r²SCAN_gap_without_the_coupling_eV": 4.34, "r²SCAN_gap_with_the_coupling_eV": 4.34, "valence_top_at": "near k = (0.03, 0, 0.19)", "conduction_bottom_at": "Γ", "valence_spin_splitting_meV": 8, "conduction_spin_splitting_meV": 0, "conduction_spin_splitting_coefficient_α_eV_Å": "under 0.05"}, "ground_state": {"method": "r²SCAN", "program": "dft", "energy_above_hull_meV_per_atom": 50, "magnetic_order": "none"}, "notes_on_the_results": {"notes": ["Without the coupling, neither edge is a threefold level that lies clear of the other bands, so no split-off energy is given.", "Spins at the valence edge: the band's two branches lie 8.0 meV apart. The edge is a valley away from the k-points at which time reversal makes them meet, so it has no linear coefficient.", "Spins at the conduction edge: the band's two branches lie within 1 meV of each other. Near Γ they have no splitting that is linear in k, or one with a coefficient under 0.05 eV Å. The fit gives about 0.009, which is too small to be resolved here."]}, "run_times": {"this_property": ["r²SCAN+SOC single point with band energies (16 atoms, 40 k-points, with a search for the band edges over many further k-points): 28 s on 16 vCPUs (AMD EPYC)."]}}